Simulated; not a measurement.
{"material": "amorphous Y₀.₆Er₀.₄O₁.₅ on SiGe", "family": "amorphous insulators on silicon, germanium and other cubic channels", "design": {"channel": "SiGe", "host": "Y", "guest": "Er", "share": 0.4, "nitrogen": 0}, "what": "one periodic stack of amorphous Y₀.₆Er₀.₄O₁.₅ and SiGe(001), with two interfaces", "formula": "Er18Y28Ge44O85Si44", "method": "A stack is periodic, with two abrupt interfaces on SiGe(001), and has no native oxide, interlayer, hydrogen or fixed charge. The insulator has just enough extra anions to take the electrons of the faces' cut bonds. The channel is an unstrained, ordered cell of eight atoms, and not a random alloy. The insulator was melted and quenched between the faces by the learned potential PET-MAD, with every mass set to 25 u, under restraints that keep the channel whole, its back bonds free of anions, the anions apart and the film unpolarised. Then r²SCAN relaxed it for up to about eight steps at one k-point, with the channel's inner planes held, and lined up the two sides by the potentials at their atoms. The insulator's edges are medians over 6 cells of the glass alone, which PET-MAD quenched and r²SCAN relaxed. They are from PBE0 with 1/ε∞ of exact exchange, in one snapshot of PET-MAD's zero-point and 300 K vibrations. The channel's edges are HSE06's at r²SCAN's lattice, with the valence edge raised as spin–orbit coupling raises r²SCAN's. The code is our DFT code, but for the channel's lattice and spin–orbit shift and the glass's ε∞, which are VASP's.", "check_against_measurements": {"summary": "This method failed its check, against internal photoemission from one group on 12 channels and photoemission from seven groups on silicon. Between channels, a change in the insulator's conduction edge over the channel's valence edge was 0.68 eV off (root mean square), where 0.5 was allowed and predicting no change gives 0.70. A change of insulator was 0.69 eV off for electrons, against 0.64, and 0.87 for holes, against 0.92. Without silica, both were about twice as far off as predicting no change. Against internal photoemission, the conduction edges of insulators other than silica lay 0.5 eV too low on silicon, on average, and 0.5 eV too high on germanium. Barriers for holes were 0.7 eV too high on average, and Al₂O₃'s and HfO₂'s on silicon 0.9 to 2.3 eV too high. Nine of the alloy channels weren't compared, SiGe among them. The channel's gap, which the barrier for electrons subtracts, is unchecked, as are the density, the permittivity and the bonds.", "properties": {}}, "known_limit": "Where our DFT code holds a lanthanide's 4f shell in the core, it uses pslibrary's PAW files with an added f projector. That projector was set by agreement with VASP, so a repeat in VASP isn't wholly independent.", "caveats": ["The potential feels no long-range field, and it sets where the ions near the interface end up, and so the interface's dipole. Melting eight pairs again in r²SCAN moved their mean barriers by up to 0.7 eV, and the standard errors leave that out.", "A stack has a gap if r²SCAN gives it over 0.3 eV at its one k-point. The others are averaged in, and the mean is unsound if they are the majority.", "The learned potential treated Er as Y. DFT has Er with its 4f shell in the core, so the edges leave out any 4f levels.", "By our own rule, a cell is partly crystallised if its cations' strongest Bragg peak is over half a perfect crystal's. Glassy ones have 0.15 to 0.4 of it, and some lie between.", "The hybrid's gaps of these glasses can miss those of real films by about 2 eV either way. Silica's is 9.9 eV against a measured 8.9 (Afanas'ev and Stesmans, 2000)."], "this_stack": {"electron_barrier_ev": 1.406, "hole_barrier_ev": 3.32, "r2scan_gap_at_one_k_point_ev": 0.631}, "mean_of_all_stacks": {"electron_barrier_ev": 1.859, "hole_barrier_ev": 2.867, "percent_with_a_gap": 100.0}, "partly_crystallised": false, "strongest_bragg_peak_of_the_cations": 0.28, "mean_atom_of_the_channel_faces": {"bonds_to_insulator_anions": 2.125, "bonds_to_insulator_cations": 0.0, "bonds_along_the_face": 0.0, "share_with_under_four_bonds": 0.062}, "largest_force_left_ev_angstrom": 0.097, "quench_ps": 13.8, "structure_from_learned_potential": {"lattice_angstrom": [[11.106, 0.0, 0.0], [0.0, 11.106, 0.0], [0.0, 0.0, 31.967]], "sites_fractional": [["Si", 0.001, 0.9817, 0.426], ["Ge", 0.2755, 0.2624, 0.4404], ["Si", 0.003, 0.562, 0.4494], ["Ge", 0.2405, 0.7385, 0.4302], ["Si", 0.5242, 0.0246, 0.4382], ["Ge", 0.7585, 0.2285, 0.4378], ["Si", 0.48, 0.4765, 0.4423], ["Ge", 0.7627, 0.7867, 0.4293], ["Si", 0.1289, 0.3664, 0.3962], ["Ge", 0.3868, 0.1282, 0.3944], ["Si", 0.1285, 0.8703, 0.3849], ["Ge", 0.383, 0.6111, 0.3926], ["Si", 0.6232, 0.3738, 0.3986], ["Ge", 0.8862, 0.1244, 0.3879], ["Si", 0.6111, 0.8846, 0.3898], ["Ge", 0.8791, 0.6288, 0.3934], ["Si", 0.0084, 0.2532, 0.3478], ["Ge", 0.2541, 0.0067, 0.3481], ["Si", 0.0013, 0.747, 0.346], ["Ge", 0.244, 0.4971, 0.3492], ["Si", 0.5087, 0.2531, 0.3497], ["Ge", 0.7465, 0.0023, 0.3465], ["Si", 0.4999, 0.7462, 0.3483], ["Ge", 0.7445, 0.4988, 0.3515], ["Si", 0.1223, 0.125, 0.304], ["Ge", 0.3778, 0.375, 0.304], ["Si", 0.1223, 0.625, 0.304], ["Ge", 0.3778, 0.875, 0.304], ["Si", 0.6223, 0.125, 0.304], ["Ge", 0.8778, 0.375, 0.304], ["Si", 0.6223, 0.625, 0.304], ["Ge", 0.8778, 0.875, 0.304], ["Si", 0.0027, 0.0, 0.2606], ["Ge", 0.2472, 0.25, 0.2606], ["Si", 0.0027, 0.5, 0.2606], ["Ge", 0.2472, 0.75, 0.2606], ["Si", 0.5027, 0.0, 0.2606], ["Ge", 0.7472, 0.25, 0.2606], ["Si", 0.5027, 0.5, 0.2606], ["Ge", 0.7472, 0.75, 0.2606], ["Si", 0.1223, 0.375, 0.2171], ["Ge", 0.3778, 0.125, 0.2171], ["Si", 0.1223, 0.875, 0.2171], ["Ge", 0.3778, 0.625, 0.2171], ["Si", 0.6223, 0.375, 0.2171], ["Ge", 0.8778, 0.125, 0.2171], ["Si", 0.6223, 0.875, 0.2171], ["Ge", 0.8778, 0.625, 0.2171], ["Si", 0.0027, 0.25, 0.1737], ["Ge", 0.2472, 0.0, 0.1737], ["Si", 0.0027, 0.75, 0.1737], ["Ge", 0.2472, 0.5, 0.1737], ["Si", 0.5027, 0.25, 0.1737], ["Ge", 0.7472, 0.0, 0.1737], ["Si", 0.5027, 0.75, 0.1737], ["Ge", 0.7472, 0.5, 0.1737], ["Si", 0.1223, 0.125, 0.1303], ["Ge", 0.3778, 0.375, 0.1303], ["Si", 0.1223, 0.625, 0.1303], ["Ge", 0.3778, 0.875, 0.1303], ["Si", 0.6223, 0.125, 0.1303], ["Ge", 0.8778, 0.375, 0.1303], ["Si", 0.6223, 0.625, 0.1303], ["Ge", 0.8778, 0.875, 0.1303], ["Si", 0.0006, 0.0039, 0.0899], ["Ge", 0.2506, 0.245, 0.0865], ["Si", 0.0039, 0.4961, 0.0854], ["Ge", 0.2492, 0.7465, 0.0866], ["Si", 0.5034, 0.9995, 0.0833], ["Ge", 0.7434, 0.2545, 0.0855], ["Si", 0.4892, 0.5126, 0.0878], ["Ge", 0.7443, 0.7493, 0.0849], ["Si", 0.1181, 0.3589, 0.0428], ["Ge", 0.3837, 0.1325, 0.0389], ["Si", 0.117, 0.8778, 0.0489], ["Ge", 0.3851, 0.6436, 0.0378], ["Si", 0.6083, 0.3888, 0.0465], ["Ge", 0.8813, 0.1244, 0.0456], ["Si", 0.6134, 0.8651, 0.0375], ["Ge", 0.8834, 0.6271, 0.0425], ["Si", 0.0242, 0.2093, 0.9987], ["Ge", 0.2384, 0.9985, 0.0026], ["Si", 0.9828, 0.7817, 0.0034], ["Ge", 0.2454, 0.4912, 0.0032], ["Si", 0.4781, 0.2955, 0.9984], ["Ge", 0.7706, 0.9844, 0.0023], ["Si", 0.549, 0.7498, 0.9736], ["Ge", 0.7279, 0.5197, 0.0027], ["O", 0.3547, 0.9692, 0.5642], ["Er", 0.2534, 0.0483, 0.6175], ["Y", 0.0228, 0.167, 0.5143], ["O", 0.539, 0.4771, 0.6254], ["O", 0.657, 0.6456, 0.9713], ["O", 0.5256, 0.712, 0.5534], ["O", 0.7141, 0.799, 0.4844], ["Y", 0.0575, 0.3718, 0.9117], ["O", 0.3178, 0.8004, 0.4741], ["O", 0.7632, 0.056, 0.952], ["O", 0.7223, 0.1642, 0.7881], ["O", 0.0788, 0.354, 0.6813], ["O", 0.0201, 0.304, 0.807], ["O", 0.6177, 0.7272, 0.6446], ["O", 0.8017, 0.6121, 0.6886], ["O", 0.2538, 0.2749, 0.6144], ["Y", 0.9259, 0.4731, 0.8273], ["Y", 0.9218, 0.1607, 0.8369], ["O", 0.0834, 0.183, 0.8775], ["Er", 0.5108, 0.7611, 0.4917], ["O", 0.3361, 0.5253, 0.5528], ["Er", 0.7048, 0.7718, 0.5849], ["Y", 0.7897, 0.1122, 0.6568], ["O", 0.9361, 0.5456, 0.8972], ["O", 0.1381, 0.8196, 0.5359], ["O", 0.633, 0.1362, 0.8818], ["O", 0.0832, 0.0251, 0.4652], ["Er", 0.7475, 0.247, 0.9307], ["O", 0.0183, 0.6482, 0.8021], ["Er", 0.2711, 0.3428, 0.5476], ["O", 0.8293, 0.1967, 0.4879], ["O", 0.0281, 0.0439, 0.7821], ["O", 0.4714, 0.2173, 0.7038], ["O", 0.6629, 0.9714, 0.5591], ["Y", 0.3668, 0.5198, 0.9162], ["Er", 0.2281, 0.0355, 0.7602], ["O", 0.5472, 0.2446, 0.9575], ["O", 0.5488, 0.9007, 0.8489], ["Y", 0.9454, 0.6179, 0.7337], ["O", 0.0832, 0.863, 0.874], ["O", 0.9628, 0.1071, 0.626], ["O", 0.458, 0.0941, 0.6293], ["Y", 0.2241, 0.6251, 0.8145], ["O", 0.3594, 0.4503, 0.6858], ["O", 0.9375, 0.5745, 0.494], ["O", 0.7323, 0.5503, 0.8312], ["Er", 0.4507, 0.3023, 0.6403], ["O", 0.9538, 0.2681, 0.9595], ["O", 0.8782, 0.8715, 0.9859], ["Y", 0.1568, 0.0231, 0.9068], ["O", 0.5328, 0.5568, 0.4807], ["O", 0.4362, 0.6905, 0.9473], ["O", 0.3258, 0.4673, 0.798], ["O", 0.6788, 0.0041, 0.6991], ["Y", 0.441, 0.2166, 0.897], ["O", 0.4406, 0.2545, 0.828], ["Er", 0.4685, 0.6231, 0.6688], ["O", 0.6438, 0.108, 0.4496], ["O", 0.3039, 0.6712, 0.6406], ["Y", 0.2437, 0.969, 0.51], ["O", 0.1803, 0.5125, 0.9505], ["Y", 0.9731, 0.7868, 0.5053], ["Y", 0.9842, 0.9247, 0.5952], ["Er", 0.3847, 0.3457, 0.7431], ["O", 0.6988, 0.2939, 0.6671], ["O", 0.8605, 0.3124, 0.8765], ["O", 0.5687, 0.4104, 0.7576], ["Y", 0.5367, 0.509, 0.5564], ["O", 0.0498, 0.4288, 0.4358], ["O", 0.0612, 0.3359, 0.5487], ["Y", 0.2212, 0.3137, 0.8304], ["O", 0.8179, 0.8937, 0.6348], ["O", 0.4836, 0.9807, 0.4853], ["O", 0.2305, 0.2086, 0.4914], ["O", 0.2839, 0.6793, 0.8783], ["Er", 0.181, 0.5072, 0.6596], ["O", 0.5008, 0.6674, 0.8114], ["Er", 0.2235, 0.8025, 0.6861], ["Y", 0.7384, 0.8039, 0.6901], ["Y", 0.5559, 0.0949, 0.8174], ["O", 0.1223, 0.1092, 0.9784], ["O", 0.267, 0.0037, 0.6939], ["O", 0.1076, 0.5658, 0.5972], ["Y", 0.4476, 0.8218, 0.7743], ["O", 0.8886, 0.896, 0.4465], ["O", 0.0618, 0.7368, 0.9653], ["Er", 0.7046, 0.9414, 0.8968], ["O", 0.7412, 0.752, 0.886], ["Er", 0.6876, 0.7498, 0.8207], ["O", 0.4696, 0.2871, 0.5633], ["O", 0.1341, 0.0783, 0.5618], ["Er", 0.0431, 0.2789, 0.617], ["O", 0.1272, 0.4824, 0.8539], ["O", 0.8958, 0.4028, 0.6133], ["O", 0.6465, 0.8494, 0.762], ["Er", 0.4043, 0.8507, 0.9002], ["O", 0.3773, 0.3959, 0.9816], ["O", 0.1189, 0.6401, 0.7044], ["Y", 0.4788, 0.0298, 0.6967], ["O", 0.1103, 0.6636, 0.4557], ["O", 0.4163, 0.7853, 0.7088], ["Er", 0.5362, 0.4754, 0.8206], ["Er", 0.9356, 0.5275, 0.5636], ["O", 0.3411, 0.0443, 0.8838], ["O", 0.3793, 0.3801, 0.4606], ["Y", 0.0248, 0.2711, 0.739], ["Y", 0.506, 0.0837, 0.563], ["O", 0.923, 0.9806, 0.5302], ["Y", 0.7216, 0.3085, 0.7369], ["O", 0.4278, 0.0207, 0.7678], ["O", 0.9018, 0.7432, 0.5649], ["O", 0.2756, 0.9286, 0.9544], ["Y", 0.0137, 0.8554, 0.8081], ["O", 0.8711, 0.16, 0.7174], ["O", 0.2263, 0.8302, 0.7817], ["O", 0.5684, 0.8671, 0.942], ["O", 0.8849, 0.426, 0.7533], ["O", 0.8319, 0.9517, 0.8303], ["Y", 0.243, 0.6901, 0.5757], ["Y", 0.0857, 0.6753, 0.9049], ["Y", 0.7392, 0.4793, 0.6411], ["O", 0.7311, 0.5607, 0.5761], ["O", 0.7543, 0.4322, 0.9573], ["O", 0.8946, 0.815, 0.7456], ["O", 0.1551, 0.8751, 0.6269], ["O", 0.2853, 0.3364, 0.8968], ["Y", 0.8045, 0.0011, 0.7582], ["Er", 0.7336, 0.5645, 0.9034], ["O", 0.2227, 0.233, 0.7627], ["Y", 0.7543, 0.0024, 0.5019], ["O", 0.5402, 0.4643, 0.8902]]}, "structure_after_r2scan": {"lattice_angstrom": [[11.106, 0.0, 0.0], [0.0, 11.106, 0.0], [0.0, 0.0, 31.967]], "sites_fractional": [["Si", 0.0008, 0.9836, 0.4267], ["Ge", 0.2815, 0.2615, 0.4392], ["Si", 0.0072, 0.5595, 0.4484], ["Ge", 0.2424, 0.7398, 0.4285], ["Si", 0.5361, 0.0296, 0.4402], ["Ge", 0.777, 0.2602, 0.4524], ["Si", 0.4815, 0.4751, 0.4387], ["Ge", 0.7675, 0.785, 0.4283], ["Si", 0.1331, 0.3623, 0.395], ["Ge", 0.3944, 0.1262, 0.3943], ["Si", 0.1271, 0.8726, 0.3847], ["Ge", 0.3826, 0.6132, 0.3912], ["Si", 0.6209, 0.3632, 0.397], ["Ge", 0.8808, 0.1384, 0.395], ["Si", 0.6172, 0.8885, 0.39], ["Ge", 0.8782, 0.6243, 0.3931], ["Si", 0.0056, 0.2499, 0.3484], ["Ge", 0.2556, 0.0068, 0.3479], ["Si", 0.0006, 0.7461, 0.346], ["Ge", 0.2447, 0.496, 0.3483], ["Si", 0.5067, 0.2558, 0.3478], ["Ge", 0.7544, 0.0099, 0.3483], ["Si", 0.5015, 0.7493, 0.3483], ["Ge", 0.7395, 0.4943, 0.3509], ["Si", 0.1223, 0.125, 0.304], ["Ge", 0.3778, 0.375, 0.304], ["Si", 0.1223, 0.625, 0.304], ["Ge", 0.3778, 0.875, 0.304], ["Si", 0.6223, 0.125, 0.304], ["Ge", 0.8778, 0.375, 0.304], ["Si", 0.6223, 0.625, 0.304], ["Ge", 0.8778, 0.875, 0.304], ["Si", 0.0027, 0.0, 0.2606], ["Ge", 0.2472, 0.25, 0.2606], ["Si", 0.0027, 0.5, 0.2606], ["Ge", 0.2472, 0.75, 0.2606], ["Si", 0.5027, 0.0, 0.2606], ["Ge", 0.7472, 0.25, 0.2606], ["Si", 0.5027, 0.5, 0.2606], ["Ge", 0.7472, 0.75, 0.2606], ["Si", 0.1223, 0.375, 0.2171], ["Ge", 0.3778, 0.125, 0.2171], ["Si", 0.1223, 0.875, 0.2171], ["Ge", 0.3778, 0.625, 0.2171], ["Si", 0.6223, 0.375, 0.2171], ["Ge", 0.8778, 0.125, 0.2171], ["Si", 0.6223, 0.875, 0.2171], ["Ge", 0.8778, 0.625, 0.2171], ["Si", 0.0027, 0.25, 0.1737], ["Ge", 0.2472, 0.0, 0.1737], ["Si", 0.0027, 0.75, 0.1737], ["Ge", 0.2472, 0.5, 0.1737], ["Si", 0.5027, 0.25, 0.1737], ["Ge", 0.7472, 0.0, 0.1737], ["Si", 0.5027, 0.75, 0.1737], ["Ge", 0.7472, 0.5, 0.1737], ["Si", 0.1223, 0.125, 0.1303], ["Ge", 0.3778, 0.375, 0.1303], ["Si", 0.1223, 0.625, 0.1303], ["Ge", 0.3778, 0.875, 0.1303], ["Si", 0.6223, 0.125, 0.1303], ["Ge", 0.8778, 0.375, 0.1303], ["Si", 0.6223, 0.625, 0.1303], ["Ge", 0.8778, 0.875, 0.1303], ["Si", 0.0015, 0.0029, 0.0895], ["Ge", 0.2513, 0.2445, 0.0862], ["Si", 0.004, 0.495, 0.0851], ["Ge", 0.2501, 0.7451, 0.0864], ["Si", 0.5046, 0.9979, 0.0827], ["Ge", 0.7455, 0.2541, 0.0856], ["Si", 0.4899, 0.5112, 0.0875], ["Ge", 0.7459, 0.7479, 0.0843], ["Si", 0.1191, 0.3579, 0.0417], ["Ge", 0.3858, 0.1322, 0.0383], ["Si", 0.1189, 0.876, 0.0483], ["Ge", 0.3874, 0.644, 0.0366], ["Si", 0.6124, 0.3883, 0.0463], ["Ge", 0.8822, 0.1246, 0.0447], ["Si", 0.6174, 0.8652, 0.0358], ["Ge", 0.8851, 0.6247, 0.0409], ["Si", 0.0253, 0.2077, 0.998], ["Ge", 0.24, 0.9981, 0.0026], ["Si", 0.9856, 0.7806, 0.0024], ["Ge", 0.2514, 0.4882, 0.0033], ["Si", 0.485, 0.2948, 0.9984], ["Ge", 0.7751, 0.9842, 0.0006], ["Si", 0.5573, 0.7507, 0.9727], ["Ge", 0.7304, 0.5159, 0.0007], ["O", 0.3631, 0.9646, 0.5641], ["Er", 0.2618, 0.0423, 0.6155], ["Y", 0.0298, 0.1574, 0.5164], ["O", 0.5449, 0.4685, 0.6242], ["O", 0.6631, 0.6435, 0.9693], ["O", 0.5332, 0.703, 0.5514], ["O", 0.7143, 0.7881, 0.4823], ["Y", 0.0692, 0.3685, 0.912], ["O", 0.3237, 0.7933, 0.4731], ["O", 0.7697, 0.054, 0.9494], ["O", 0.709, 0.1577, 0.7842], ["O", 0.0872, 0.3544, 0.6804], ["O", 0.0306, 0.3019, 0.8061], ["O", 0.6243, 0.7191, 0.6422], ["O", 0.8071, 0.6073, 0.6884], ["O", 0.2594, 0.2663, 0.6133], ["Y", 0.9316, 0.4687, 0.8273], ["Y", 0.9392, 0.1546, 0.8368], ["O", 0.0956, 0.1801, 0.8773], ["Er", 0.5167, 0.7545, 0.49], ["O", 0.3432, 0.5126, 0.5535], ["Er", 0.7105, 0.7628, 0.5832], ["Y", 0.8023, 0.1087, 0.6578], ["O", 0.9381, 0.5431, 0.8959], ["O", 0.1489, 0.8105, 0.5361], ["O", 0.6352, 0.1338, 0.8816], ["O", 0.0873, 0.0157, 0.4666], ["Er", 0.7544, 0.2442, 0.9289], ["O", 0.0271, 0.6448, 0.8011], ["Er", 0.2786, 0.3322, 0.5465], ["O", 0.837, 0.1765, 0.5021], ["O", 0.0464, 0.0411, 0.783], ["O", 0.4729, 0.221, 0.701], ["O", 0.6667, 0.9554, 0.5589], ["Y", 0.3735, 0.5214, 0.9168], ["Er", 0.2372, 0.0333, 0.7583], ["O", 0.5557, 0.2449, 0.9573], ["O", 0.5539, 0.8953, 0.8495], ["Y", 0.9515, 0.6172, 0.7333], ["O", 0.0905, 0.8592, 0.8722], ["O", 0.9721, 0.1069, 0.6245], ["O", 0.4631, 0.0922, 0.6282], ["Y", 0.2315, 0.6232, 0.8147], ["O", 0.3618, 0.4498, 0.6835], ["O", 0.9491, 0.5674, 0.4946], ["O", 0.7318, 0.5459, 0.831], ["Er", 0.4476, 0.2986, 0.6372], ["O", 0.9566, 0.2635, 0.9576], ["O", 0.8799, 0.8687, 0.9848], ["Y", 0.1638, 0.0171, 0.9062], ["O", 0.5341, 0.5548, 0.4779], ["O", 0.4432, 0.6927, 0.9464], ["O", 0.3311, 0.4647, 0.7966], ["O", 0.6835, 0.9985, 0.698], ["Y", 0.4456, 0.2157, 0.8982], ["O", 0.4446, 0.2559, 0.8294], ["Er", 0.4738, 0.6159, 0.6655], ["O", 0.6504, 0.1114, 0.4558], ["O", 0.3106, 0.6673, 0.6394], ["Y", 0.2541, 0.9618, 0.5089], ["O", 0.1858, 0.5108, 0.9502], ["Y", 0.983, 0.7806, 0.5055], ["Y", 0.9928, 0.916, 0.5957], ["Er", 0.3885, 0.3486, 0.7402], ["O", 0.7131, 0.2888, 0.6678], ["O", 0.8669, 0.3049, 0.8747], ["O", 0.5698, 0.4061, 0.7574], ["Y", 0.5443, 0.5011, 0.5539], ["O", 0.0593, 0.4295, 0.434], ["O", 0.0751, 0.3282, 0.55], ["Y", 0.2306, 0.3114, 0.8296], ["O", 0.8263, 0.8873, 0.6348], ["O", 0.4841, 0.9741, 0.4847], ["O", 0.2394, 0.2055, 0.4903], ["O", 0.2904, 0.6789, 0.8782], ["Er", 0.1844, 0.5097, 0.6587], ["O", 0.5008, 0.662, 0.8108], ["Er", 0.2351, 0.798, 0.685], ["Y", 0.7421, 0.7986, 0.6883], ["Y", 0.5529, 0.0925, 0.8183], ["O", 0.124, 0.1073, 0.9779], ["O", 0.2769, 0.9971, 0.6935], ["O", 0.1131, 0.5616, 0.5971], ["Y", 0.4505, 0.817, 0.7721], ["O", 0.8928, 0.8913, 0.4472], ["O", 0.0638, 0.7382, 0.9635], ["Er", 0.708, 0.9403, 0.8951], ["O", 0.7441, 0.7502, 0.8846], ["Er", 0.6802, 0.7416, 0.8216], ["O", 0.4734, 0.2799, 0.5631], ["O", 0.1454, 0.0674, 0.5615], ["Er", 0.0517, 0.279, 0.6166], ["O", 0.1328, 0.4804, 0.8539], ["O", 0.9046, 0.4011, 0.6128], ["O", 0.6513, 0.8438, 0.7635], ["Er", 0.4108, 0.8498, 0.9008], ["O", 0.3836, 0.3936, 0.9809], ["O", 0.1231, 0.6418, 0.7021], ["Y", 0.4854, 0.0345, 0.6953], ["O", 0.1119, 0.6644, 0.4538], ["O", 0.4242, 0.7707, 0.7074], ["Er", 0.5374, 0.4704, 0.8201], ["Er", 0.9413, 0.5261, 0.5634], ["O", 0.349, 0.0407, 0.8832], ["O", 0.3779, 0.3838, 0.4589], ["Y", 0.0324, 0.2696, 0.7382], ["Y", 0.5156, 0.0762, 0.5617], ["O", 0.9324, 0.962, 0.5319], ["Y", 0.7262, 0.3062, 0.737], ["O", 0.4324, 0.0163, 0.7668], ["O", 0.9088, 0.7313, 0.5655], ["O", 0.2817, 0.9291, 0.9542], ["Y", 0.0211, 0.8536, 0.8063], ["O", 0.8789, 0.1541, 0.7193], ["O", 0.2342, 0.8274, 0.7789], ["O", 0.5752, 0.8678, 0.9402], ["O", 0.8918, 0.4234, 0.7534], ["O", 0.8414, 0.9594, 0.8305], ["Y", 0.2526, 0.6796, 0.574], ["Y", 0.0895, 0.6721, 0.904], ["Y", 0.746, 0.4742, 0.6402], ["O", 0.7376, 0.5546, 0.5752], ["O", 0.7569, 0.4296, 0.9547], ["O", 0.8998, 0.8133, 0.7453], ["O", 0.1658, 0.8729, 0.6275], ["O", 0.29, 0.3359, 0.8968], ["Y", 0.8001, 0.995, 0.7591], ["Er", 0.7377, 0.5633, 0.902], ["O", 0.2336, 0.2305, 0.7608], ["Y", 0.7637, 0.9949, 0.5023], ["O", 0.5443, 0.4658, 0.8891]]}, "definitions": "The barrier for holes is the channel's valence edge less the insulator's, and that for electrons is the insulator's conduction edge less the channel's. By our own rule, the glass's valence edge passes over one filled level for every 20 anions, which in oxides usually puts it 0.2 to 0.7 eV under the highest, and with nitrogen can put it further. Its conduction edge passes over up to as many empty levels that are spread over fewer than ten atoms.", "run_times": ["r²SCAN and HSE06 on the channel's crystal in our DFT code (8 atoms): 40 s on 16 vCPUs (AMD EPYC).", "melt, quench and vibrations of the glass with PET-MAD, 6 runs (100 atoms): 2,174 to 2,250 s each on 4 vCPUs (AMD EPYC).", "r²SCAN relaxation of the glass in our DFT code, 6 runs (100 atoms): 109 to 441 s each on 16 vCPUs (AMD EPYC, Intel Xeon).", "levels of the glass in our DFT code, once with HSE06 and twice with dielectric-dependent PBE0, 6 runs (100 atoms): 219 to 550 s each on 16 vCPUs (AMD EPYC, Intel Xeon).", "melt and quench of the insulator on the channel with PET-MAD, 10 runs (219 atoms): 588 to 1,283 s each on 16 vCPUs (AMD EPYC, Intel Xeon).", "r²SCAN relaxation of the stack in our DFT code, 10 runs (219 atoms): 233 to 487 s each on 16 vCPUs (AMD EPYC, Intel Xeon)."]}